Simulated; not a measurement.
{"formula": "InS", "space_group": "Pnnm", "property": "surface energy and band edges", "of": {"face": "(1 1 0)", "termination": "S, with S at 1.34 Å beneath it as cut"}, "method": {"name": "r²SCAN on a slab", "program": "dft"}, "notes": ["The cut isn't flat, but goes round some atoms.", "The cut breaks 4.3 In–S (2.53 Å) bonds per nm², for the two new faces together.", "The slab is bare and stoichiometric. A learned potential (PET-OMat) chose its cut and starting positions, from which r²SCAN relaxed it, with its middle held.", "The remaining notes are on the crystal's structure and ground state.", "The gap in r²SCAN is typically 20 to 30% too narrow, by our tests."], "caution": "Some of these results are doubtful; see the notes after them.", "structure": {"cell": {"a": 4.706, "b": 10.657, "c": 3.964}, "sites": [["In", "4g", 0.124, 0.1194, 0], ["S", "4g", 0.0419, 0.6552, 0]], "relaxed_in": "r²SCAN", "starting_structure": "a measured one from the Crystallography Open Database", "slab": {"atoms": 24, "thickness_A": 12.9, "surface_cell": {"a": 3.96, "b": 11.65, "gamma": 90.0}}}, "values": {"surface_energy_J_per_m2": null, "ionisation_energy_eV": null, "electron_affinity_eV": null}, "ground_state": {"method": "r²SCAN", "program": "dft", "energy_above_hull_meV_per_atom": 0, "magnetic_order": "none"}, "notes_on_the_results": {"notes": ["More than 3.5 Å below the face, neighbouring atoms move 0.5 Å against each other as the slab relaxes, so it may no longer be a piece of this crystal. So its figures are unreliable, and none is given as a value.", "The remaining notes are on the crystal's structure and ground state.", "Its volume ends 7% larger than in the measured structure from which it began, which is beyond the usual error."], "on_the_method": {"known_error": "None applies, since it gives no value."}}, "run_times": {"this_property": ["The learned potential PET-OMat, screening and relaxations of candidate slabs, 3 runs (at most 128 atoms): from 29 s (1 face) to 4.8 min (13 faces) on 16 vCPUs, summing to 6.1 min.", "r²SCAN relaxation in a fixed cell, 6 runs (cell with vacuum): from 22 s (24 atoms, 20 k-points, 3 steps) to 2.1 min (24 atoms, 10 k-points, 6 steps) on 16 vCPUs, summing to 8.6 min.", "r²SCAN single point, 10 runs: from 7 s (8 atoms, 90 k-points) to 77 s (24 atoms, 12 k-points, cell with vacuum) on 4 vCPUs, summing to 5.8 min.", "r²SCAN single point (40 atoms, 12 k-points, cell with vacuum): 21 s on 16 vCPUs (AMD EPYC).", "r²SCAN single point with band energies, 2 runs (cell with vacuum): 39 s (40 atoms, 12 k-points, bands at 21 k-points) and 83 s (24 atoms, 30 k-points, bands at 33 k-points) on 16 vCPUs (AMD EPYC).", "r²SCAN single point with band energies, 2 runs (8 atoms, bands at 1 k-point): 7 s (64 k-points) and 7 s (36 k-points) on 4 vCPUs (Intel Xeon).", "HSE06 single point with band energies (8 atoms, 64 k-points, bands at 6 k-points): 86 s on 16 vCPUs (Intel Xeon).", "HSE06 single point, 2 runs (cell with vacuum): 1.9 min (16 atoms, 12 k-points) and 10 min (24 atoms, 8 k-points) on 16 vCPUs.", "Together these used 8.6 vCPU-hours.", "These runs were for 4 cuts of its faces together."]}}